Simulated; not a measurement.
{"formula": "InAlN2", "space_group": "Pmc2_1", "property": "point defect", "of": {"defect": "N on In's site"}, "method": {"name": "HSE06 supercell at one k-point, with the atoms held where r²SCAN left them after a search in PBEsol, and corrected for its size", "program": "VASP 6.6.1, with our DFT code for the band gap and the permittivities, and pydefect 0.10.1 for the correction", "known_error": "This sort of defect wasn't checked systematically, but donors' levels deeper than 0.1 eV were 0.3 eV from measured ones on average, and anion vacancies' 0.5 eV."}, "notes": ["Charges from +2 to −2 were calculated, in a supercell of 64 atoms whose images lie 10.3 Å apart. There, at one mean-value k-point, away from Γ, VASP relaxed 16 defect structures with PBEsol, and then, with r²SCAN, the best at each charge that the defect held. A relaxation stops, often at its first step in the second functional, once it is predicted to gain under 4 meV more in the first or 8 meV in the second, and that gain is counted. One that runs out of steps may have up to 50 meV left. The size correction (after Kumagai and Oba) uses a static permittivity of 9.6 to 11.0 by axis.", "Only the nearest neighbours are listed, so longer bonds may be left out.", "The remaining notes are on the crystal's structure and ground state.", "The gap in r²SCAN is typically 20 to 30% too narrow, by our tests."], "caution": "Some of these results are doubtful; see the notes after them.", "values": {"host_band_gap_eV": 2.5, "stable_charges": null, "transition_levels": [{"charges": "+2/+1", "above_valence_band_eV": 0.84, "below_conduction_band_eV": 1.66}, {"charges": "+1/0", "above_valence_band_eV": 1.09, "below_conduction_band_eV": 1.41}, {"charges": "0/-1", "above_valence_band_eV": 2.02, "below_conduction_band_eV": 0.48}]}, "structure": {"cell": {"a": 3.294, "b": 5.771, "c": 5.372}, "sites": [["In", "2a", 0, 0.176, 0], ["Al", "2b", 0.5, 0.3394, 0.4984], ["N", "2a", 0, 0.1893, 0.5937], ["N", "2b", 0.5, 0.3659, 0.1484]], "relaxed_in": "r²SCAN", "starting_structure": "an ordered model of a disordered alloy, made by putting other elements into a structure from the Materials Project or the Crystallography Open Database and relaxing it with the learned potential PET-OMat"}, "ground_state": {"method": "r²SCAN", "program": "our DFT code", "energy_above_hull_meV_per_atom": 39, "magnetic_order": "none"}, "notes_on_the_results": {"notes": ["VASP then ran HSE06 on four of the defect's structures and on the perfect cell, with the atoms held. Those are the states that were stable in r²SCAN or might become so, and the hybrid hasn't tested any other charge. The valence-band top is the perfect cell's highest level, moved by r²SCAN's step from its k-point to the true top, and the gap of 2.5 eV is HSE06's by our DFT code.", "The study in r²SCAN has these doubts. A separate search, for the crystal's doping limits, found this defect lower, with a formation energy at the valence-band top of 3.97 eV at a charge of +3. So which charges are stable isn't settled, nor is any level or energy that this undercuts. The hybrid ran only on its structures, so a level beside a charge of +3 isn't settled here either.", "As the Fermi level rises through the gap, the defect's charge seems to go from +2 to +1, then 0, then −1. (+2/+1) lies 0.84 eV above the valence-band top and 1.66 eV below the conduction-band bottom. (+1/0) lies 1.09 eV above the valence-band top and 1.41 eV below the conduction-band bottom. (0/−1) lies 2.02 eV above the valence-band top and 0.48 eV below the conduction-band bottom.", "Counting from the valence-band top, the study from r²SCAN's energies, in the same gap, has (+2/+1) at 0.67 eV; (+1/0) at 1.24 eV; (0/−1) at 2.02 eV.", "At a charge of +2, it has 3 N at 1.32 to 1.41 Å, where In had 4 N at 2.13 to 2.18 Å (of which 1 N is now 3.07 Å away), and lies 0.8 Å off the site, and one N atom has moved 0.9 Å towards the defect's site. At a charge of +1, with one unpaired electron and 72% of the atoms' spin on one N, it has 2 N at 1.35 Å, where In had 4 N at 2.13 to 2.18 Å (of which 2 N are now 2.76 to 2.94 Å away), and lies 0.7 Å off the site. At a charge of 0, it has 2 N at 1.35 Å, where In had 4 N at 2.13 to 2.18 Å (of which 2 N are now 3.02 to 3.30 Å away), and lies 1.1 Å off the site. At a charge of −1, with one unpaired electron and 73% of the atoms' spin on one N, it has 2 N at 1.44 Å, where In had 4 N at 2.13 to 2.18 Å (of which 2 N are now 2.98 to 3.20 Å away), and lies 1.0 Å off the site.", "At a charge of 0, HSE06 leaves a force of 1.3 eV/Å, net of any in the perfect cell, on an atom, so that state might gain up to some tenths of an eV by relaxing.", "HSE06 often makes so wide a gap too narrow, by a few tenths of an eV or, in the widest, by over 2 eV, so levels may lie further from one edge or both than is given, and one just inside the true gap may be missed.", "The remaining notes are on the crystal's structure and ground state.", "Another structure of this formula, one from the Materials Project in space group Pna2_1, lies 26 meV per atom below the crystal."]}, "run_times": {"this_property": ["Our DFT code, r²SCAN single point (8 atoms, 90 k-points): 6 s on 4 vCPUs (AMD EPYC).", "Our DFT code, HSE06 single point with band energies (8 atoms, 108 k-points, bands at 2 k-points): 31 s on 16 vCPUs (AMD EPYC).", "Our DFT code, r²SCAN single point with band energies (8 atoms, 250 k-points, bands at 4 k-points): 8 s on 4 vCPUs (AMD EPYC).", "Our DFT code, r²SCAN DFPT Γ-point phonons, permittivity and Born charges with their ground state (8 atoms, 144 k-points, further k-points of its own for the field's response): 22 s on 16 vCPUs (AMD EPYC).", "pydefect, finite-size charge corrections, 18 runs: 2 to 3 s each on 4 vCPUs (AMD EPYC), summing to 37 s.", "Its runs, timed or not, include those on the perfect crystal, and the semilocal search for the defect's structures."]}}